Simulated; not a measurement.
{"formula": "Hf5Te4", "space_group": "I4/m", "property": "electric field gradients and quadrupole couplings", "method": {"name": "r²SCAN", "program": "dft", "known_error": "In our tests on 74 crystals, 83 quadrupole couplings of various elements lay typically 10% from the measured ones, and within 25% four times in five, though small ones can be far off."}, "notes": ["The gradients are for atoms at rest. Vzz is the tensor's principal value of largest size. A coupling is the size of eQVzz/h, for the isotope's tabulated quadrupole moment Q (Stone, IAEA, INDC(NDS)-0833, 2021). A site's number counts its element's sites in the structure's order.", "Spin–orbit coupling is left out, which can move the gradients at and beside Hf and Te. In our tests it moved some heavy elements' by next to nothing, and Bi's in Bi₂Se₃ by over half."], "caution": "Some of these results are doubtful; see the notes after them.", "values": {"sites": {"Hf1": {"Vzz_1e21_V_per_m2": -26.8, "asymmetry": 0.0, "Vzz_axis": "along c", "isotope": "177Hf", "quadrupole_coupling_size_MHz": 2187, "highest_NQR_line_MHz": 469}, "Hf2": {"Vzz_1e21_V_per_m2": -13.1, "asymmetry": 0.32, "Vzz_axis": "at right angles to c", "isotope": "177Hf", "quadrupole_coupling_size_MHz": 1070, "highest_NQR_line_MHz": 227}, "Te": {"Vzz_1e21_V_per_m2": 7.86, "asymmetry": 0.27}}}, "structure": {"cell": {"a": 10.713, "c": 3.798}, "sites": [["Hf", "2a", 0, 0, 0], ["Hf", "8h", 0.3105, 0.3689, 0], ["Te", "8h", 0.0523, 0.2836, 0]], "relaxed_in": "r²SCAN", "starting_structure": "a calculated one from the Materials Project"}, "ground_state": {"method": "r²SCAN", "program": "dft", "energy_above_hull_meV_per_atom": 27, "magnetic_order": "none"}, "notes_on_the_results": {"notes": ["At Te, a coarser mesh of k-points may change the gradient by up to a quarter, or by 0.04 × 10²¹ V/m² where it is small."]}, "run_times": {"this_property": ["r²SCAN single point with electric field gradients, 2 runs (9 atoms): 22 s (1,029 k-points) and 27 s (2,187 k-points) on 16 vCPUs."]}}